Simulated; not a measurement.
{"formula": "TaPdP2", "space_group": "Pnma", "property": "optical response and colour of a metal", "method": {"name": "r²SCAN", "program": "dft", "known_error": "In our tests on 21 metals, its reflectance near 633 nm missed the measured one by 4 percentage points in the median, but by 19 to 28 in copper, TiN and AuAl₂, and in an earlier test by 38 in VN."}, "notes": ["The spectrum is that of independent particles, without local fields or spin–orbit coupling. The free electrons' damping isn't calculated, but taken as 0.1 eV. The transitions between bands are smeared by 0.1 eV, and their lifetimes, which would smooth peaks and dips, are left out.", "A reflectance is a flat surface's at normal incidence, and the colour is that of its mirror reflection in daylight. They and ε are means over polarisations. The film is free-standing and has that mean ε, and the sunlight is AM1.5G. The sphere is far smaller than the wavelength, and a value for a range is a mean over photon energy.", "The lowest plasmon is taken as the first energy at which ε₁ rises through zero with an ε₂ under 2, or under 5 if that zero is sharp. The strongest peak of energy loss can lie far higher. Over 8 eV ε₁ often grazes zero, so the plasmon can be many eV wide, and another zero could have counted. Its energy hasn't been tested against measurement."], "values": {"unscreened_plasma_energy_of_free_electrons_eV": 3.02, "least_unscreened_plasma_energy_over_polarisations_eV": 2.42, "polarisation_of_plasmon_and_onset": "along a", "lowest_plasmon_eV": 20.72, "interband_onset_eV": null, "reflectance_percent": {"450 nm": 46, "550 nm": 49, "633 nm": 53, "650 nm": 54}, "permittivity_at_633_nm": {"ε1": 1.2, "ε2": 21}, "interband_ε2": {"0.5 eV": 41, "0.75 eV": 32, "1 eV": 34, "1.25 eV": 32, "1.5 eV": 30, "2 eV": 19, "3 eV": 15, "5 eV": 12}, "colour_CIELAB": {"L*": 76, "a*": 1, "b*": 3, "C*": 4}, "sunlight_absorbed_by_an_opaque_piece_percent": 46, "daylight_through_a_10_nm_film_percent": 25, "width_of_hyperbolic_range_eV": 0.0, "absorption_of_a_small_sphere_in_water_um2_per_um3": {"400 to 700 nm": 13, "700 to 1350 nm": 4.1}, "mean_interband_ε2_from_800_to_2500_nm": 33}, "structure": {"cell": {"a": 5.674, "b": 3.371, "c": 12.512}, "sites": [["Ta", "4c", 0.0255, 0.25, 0.169], ["Pd", "4c", 0.0391, 0.25, 0.4093], ["P", "4c", 0.1477, 0.25, 0.7009], ["P", "4c", 0.1629, 0.25, 0.9649]], "relaxed_in": "r²SCAN", "starting_structure": "a guess, made by putting other elements into another crystal's structure, and relaxing or resizing it with learned potentials"}, "ground_state": {"method": "r²SCAN", "program": "dft", "energy_above_hull_meV_per_atom": 51, "magnetic_order": "none"}, "notes_on_the_results": {"notes": ["The free electrons' plasma energy is 3.02 eV (3.4 along a, 3.1 along b and 2.4 along c). The plasmon is given for light polarised along a, where the crystal conducts best. That polarisation's ε₁ first rises through zero at 0.70 eV, but with an ε₂ of 28 that is too damped to count as a plasmon. The lowest zero that is sharp, or has little loss, is the plasmon at 20.72 eV.", "For light polarised along a, the ε₂ of the transitions between bands is already over 1 at 0.3 eV, the lowest energy that is looked at, so no onset is given. A clear window, in which it stays under 1 just above the plasmon, is looked for only where the plasmon lies under 5 eV.", "At 633 nm, by axis, ε is 2.0 + 20i along a, −4.7 + 26i along b and 6.1 + 16i along c. Depending on the polarisation, it reflects 52% along a, 61% along b and 45% along c, a contrast of 16 points.", "The absorption of a small sphere of it in water has no strong, clear peak between 0.5 and 5 eV, but rises to 35 μm² per μm³ by 5 eV. The sphere's plasmon needs ε₁ near −3.5 and a small ε₂.", "From 1.49 eV to 2.95 eV, ε₁ is negative for one polarisation and positive for another, and that is the widest of several such stretches. But to count as hyperbolic it has to be larger in size than ε₂ in both, and no such range is 0.05 eV wide. Within that stretch it comes nearest at 2.00 eV, where ε is 2.5 + 19i along a, −4.6 + 25i along b and 6.4 + 15i along c."]}, "run_times": {"this_property": ["r²SCAN single point with independent-particle optics (16 atoms, 264 k-points, 132-point k-mesh for the optics, 197 bands, k·p interpolation between the k-points): 2.6 min on 4 vCPUs (AMD EPYC)."]}}